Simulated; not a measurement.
{"formula": "Rb2CoAuO4", "space_group": "Amm2", "property": "orbital make-up of the electronic states", "method": {"name": "r²SCAN+U (U = 2.3 eV on Co), with Löwdin's projections of the states", "program": "our DFT code", "known_error": "In our tests on eleven compounds of Cr to Ni, VASP's U, which acts on other orbitals than our DFT code's, gave the d states 1 to 9 points more of the valence edge, in one made the lowest empty state another band's, and moved the d states' centre up by up to 0.4 eV and the anion's p down by up to 0.6 in the five where those were compared, while another choice of orbitals often changes a share by 10 to 60% of itself."}, "notes": ["Our DFT code projects the states on free atoms' orbitals, made orthogonal by Löwdin's method, and our own script averages over energy, so counts and shares are approximate.", "A shell's centre is the mean energy of the middle 80% of its filled states, over all its element's atoms, and its marks are the means around their 10% and 90% points. Its count includes its share of the bonds, so a formally empty shell has one too.", "What a shell has below the lowest energy that is counted, as in the 2s bands of N, O and F, is left out, so its count can be short.", "Energies are from the valence-band top, and states are counted down to −12 eV, or −17 for Rb 4p. A shell may have gaps between its marks, so its centre is a mean and needn't be a level. Weight in a distant band can pull a mark far out, and the centre too.", "The U lowers the filled states of the shell that it acts on and raises the empty ones, so these figures depend on its size.", "The shares of the highest filled and the lowest empty state are means over any states that are degenerate with them. Those within 0.3 eV can differ, since a flatter band nearby can outweigh that state.", "The rest of the states lies in shells that aren't named, such as most elements' outer s, or in no orbital, as between the atoms. Most metals' empty p shells aren't projected on, so their neighbours' counts and shares take in part of that weight.", "These states are calculated without spin–orbit coupling, which would split Au 5d and Rb 4p.", "The remaining notes are on the crystal's structure and ground state.", "In our tests on oxides, the gap in r²SCAN with a U missed measured ones by 0.5 eV on average, and was about as often too wide as too narrow.", "r²SCAN+U can choose the wrong magnetic order, or give one to a crystal that really has none."], "caution": "The crystal's structure or ground state is in some doubt; see the notes after the results.", "structure": {"cell": {"a": 5.769, "b": 4.718, "c": 12.159}, "sites": [["Rb", "2a", 0, 0, 0], ["Rb", "2b", 0.5, 0, 0.3963], ["Co", "2a", 0, 0, 0.6992], ["Au", "2b", 0.5, 0, 0.6947], ["O", "4c", 0.2264, 0, 0.5934], ["O", "4c", 0.2352, 0, 0.8008]], "relaxed_in": "r²SCAN+U (U = 2.3 eV on Co)", "starting_structure": "a calculated one from the Open Quantum Materials Database"}, "values": {"filled_shells": {"Rb 4p": {"electrons_per_atom": 6.0, "centre_eV": -9.53, "lower_mark_eV": -9.8, "upper_mark_eV": -9.3}, "Co 3d": {"electrons_per_atom": 7.0, "centre_eV": -3.04, "lower_mark_eV": -5.2, "upper_mark_eV": -0.5}, "Au 5d": {"electrons_per_atom": 8.8, "centre_eV": -3.62, "lower_mark_eV": -5.7, "upper_mark_eV": -0.5}, "O 2p": {"electrons_per_atom": 5.0, "centre_eV": -2.25, "lower_mark_eV": -5.3, "upper_mark_eV": -0.3}}, "shares_within_0.3_eV_of_the_valence_band_top_percent": {"O 2p": 62, "Co 3d": 21, "Au 5d": 14, "the rest": 3}, "shares_within_0.3_eV_of_the_conduction_band_bottom_percent": {"O 2p": 45, "Co 3d": 37, "Au 5d": 11, "the rest": 8}, "shares_of_the_highest_filled_state_percent": {"O 2p": 73, "Au 5d": 19, "Co 3d": 5, "the rest": 3}, "shares_of_the_lowest_empty_state_percent": {"Co 3d": 43, "O 2p": 42, "Au 5d": 2, "the rest": 12}}, "ground_state": {"method": "r²SCAN+U", "program": "our DFT code", "energy_above_hull_meV_per_atom": 0, "magnetic_order": "antiferromagnetic"}, "notes_on_the_results": {"notes": ["The highest energy at which Rb 4p holds most of the states is −9.20 eV, and the next band begins 3.00 eV above that.", "The remaining notes are on the crystal's structure and ground state.", "The electrons with a U may settle in several states, and this is the lowest that a search found in this cell."]}, "run_times": {"this_property": ["Our DFT code, r²SCAN+U single point with density of states (16 atoms, 4×4×4 k-mesh, 576-point k-mesh for the density of states, spin-polarised): 69 s on 16 vCPUs (AMD EPYC)."]}}